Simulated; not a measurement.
{"formula": "CoSi64", "space_group": "R-3m", "property": "electric field gradients and quadrupole couplings", "method": {"name": "r²SCAN", "program": "dft", "known_error": "In our tests on 74 crystals, none a known magnet or with a U, 83 quadrupole couplings lay typically 10% from the measured ones, but small ones can be far off, and in four salts with nearly degenerate d orbitals Fe's Mössbauer splittings were mostly 1.6 to 3 times too large."}, "notes": ["The gradients are for atoms at rest. Vzz is the tensor's principal value of largest size. A coupling is the size of eQVzz/h, for the isotope's tabulated quadrupole moment Q (Stone, IAEA, INDC(NDS)-0833, 2021). A site's number counts its element's sites in the structure's order.", "The gradients are those of the magnetic state, whose order, uneven filling of the orbitals or slight distortion can give a site a gradient or an asymmetry that the structure's symmetry forbids. Where it makes a site's atoms differ, the largest is given. An NQR line leaves out the hyperfine field of that order, which would split it.", "The remaining notes are on the crystal's structure and ground state.", "r²SCAN puts the magnetic metals Cr, Fe and Co too low in energy beside many of their compounds, so one that has been made can seem unstable, most of all where that element is among its competing phases.", "In an intermetallic compound, boride, carbide or silicide of a transition metal, the gap in r²SCAN can be too wide as well as too narrow.", "r²SCAN can choose the wrong magnetic order, or give one to a crystal that really has none."], "caution": "Some of these results are doubtful; see the notes after them.", "values": {"sites": {"Co": {"Vzz_1e21_V_per_m2": 21.0, "asymmetry": 0.0, "Vzz_axis": "along c", "isotope": "59Co", "quadrupole_coupling_size_MHz": 214, "highest_NQR_line_MHz": 45.8}, "Si1": {"Vzz_1e21_V_per_m2": 0.057, "asymmetry": 0.0}, "Si2": {"Vzz_1e21_V_per_m2": 0.111, "asymmetry": 0.0}, "Si3": {"Vzz_1e21_V_per_m2": -0.075, "asymmetry": 0.95}, "Si4": {"Vzz_1e21_V_per_m2": -0.046, "asymmetry": 0.26}, "Si5": {"Vzz_1e21_V_per_m2": -0.21, "asymmetry": 0.93}, "Si6": {"Vzz_1e21_V_per_m2": -1.67, "asymmetry": 0.17}, "Si7": {"Vzz_1e21_V_per_m2": 0.66, "asymmetry": 0.48}, "Si8": {"Vzz_1e21_V_per_m2": 0.135, "asymmetry": 0.26}, "Si9": {"Vzz_1e21_V_per_m2": 0.074, "asymmetry": 0.52}, "Si10": {"Vzz_1e21_V_per_m2": 0.104, "asymmetry": 0.79}}}, "structure": {"cell": {"a": 15.419, "c": 18.889}, "sites": [["Co", "3a", 0, 0, 0], ["Si", "6c", 0, 0, 0.1865], ["Si", "6c", 0, 0, 0.3117], ["Si", "18h", 0.0832, 0.9168, 0.3538], ["Si", "18h", 0.0831, 0.9169, 0.4788], ["Si", "18h", 0.0839, 0.9161, 0.8538], ["Si", "18h", 0.0857, 0.9143, 0.9786], ["Si", "18h", 0.1672, 0.8328, 0.0228], ["Si", "18h", 0.1666, 0.8334, 0.1474], ["Si", "36i", 0.0003, 0.2504, 0.8118], ["Si", "36i", 0.0002, 0.2501, 0.687]], "relaxed_in": "r²SCAN", "starting_structure": "a calculated one from the Open Quantum Materials Database"}, "ground_state": {"method": "r²SCAN", "program": "dft", "energy_above_hull_meV_per_atom": 44, "magnetic_order": "ferromagnetic", "kind_of_order_is_decided_in_this_method": false}, "notes_on_the_results": {"notes": ["By Löwdin's projections, Co's d orbitals hold 8.06 electrons, and dxy + dx²−y² − (dxz + dyz)/2 − dz² is +0.37, with z along the axis of Vzz. These counts move charge from anions to cations, so they compare only between sites with like neighbours, and to about 0.03 electron. A positive imbalance makes Vzz more positive, but uneven p orbitals, which aren't counted, often outweigh it.", "Where the asymmetry is near 1, Vzz's sign and axis say little.", "The remaining notes are on the crystal's structure and ground state.", "The magnetic order is undecided, since the lowest states are too close to rank with confidence. The spins lie 10.9 Å or more apart and hardly couple, so they would be paramagnetic at all but the lowest temperatures.", "The gap depends on the order: in r²SCAN and on the same k-points, another state, with opposed spins and no net moment, has a gap that is 0.06 eV wider."]}, "run_times": {"this_property": ["r²SCAN single point with electric field gradients (65 atoms, 32 k-points, spin-polarised): 60 s on 16 vCPUs (AMD EPYC).", "r²SCAN single point (65 atoms, 32 k-points, spin-polarised): 86 s on 16 vCPUs (AMD EPYC).", "Together these used 39 vCPU-minutes."]}}